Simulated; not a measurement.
{"formula": "Zr3Pd2CuZn3", "space_group": "P-62m", "property": "relaxed structure and formation energy", "method": {"name": "r²SCAN", "program": "dft", "known_error": "On alloys and other crystals with few anions or none in our tests, it missed measured formation enthalpies by 0.05 eV per atom and volumes by 1.5% on average. Its competing phases and elements may have used any of our builds. Put on one zero, their energies agreed within 0.13 meV per atom in nine of ten, but about one magnetic run in fifty ended in another state."}, "notes": ["A learned potential took the relaxation's first steps, and DFT finished it. No distortion of lower symmetry was looked for, except any that an order of spins or orbitals brings, so the crystal may be unstable against one.", "The hull is built from a list of measured and predicted phases of these elements, in the same method. Most of those were relaxed by a learned potential and then loosely by DFT, which in a few left the potential's cell as it was.", "In our tests the cohesive energies of 22 transition metals missed by 0.4 eV per atom on average, and a compound carries its elements' errors in proportion.", "The states at the Fermi level are averaged over about 0.1 eV.", "Our list of phases has no other structure of this formula, so none was compared."], "values": {"formation_energy_eV_per_atom": -0.496, "energy_above_hull_meV_per_atom": 1, "cohesive_energy_eV_per_atom": 4.23, "band_gap_eV": 0.0, "states_at_fermi_level_per_eV_per_atom": 0.64, "unenhanced_sommerfeld_coefficient_mJ_per_K2_per_mol_of_atoms": 1.51, "density_g_per_cm3": 8.16, "volume_Å3_per_atom": 16.87, "magnetic_order": "none", "dimensions_of_bonding": 3, "is_polar": false, "nearest_neighbours_Å": {"Cu–Zn": 2.5, "Pd–Zn": 2.7, "Zr–Pd": 2.78}, "neighbours": {"Zr": "4 Pd at 2.78 Å, 1 Cu at 2.86 Å, 6 Zn (2 at 3.00 and 4 at 3.05 Å) and 2 Zr at 3.46 Å", "Pd": "3 Zn at 2.70 Å and 6 Zr at 2.78 Å", "Cu": "6 Zn at 2.50 Å and 3 Zr at 2.86 Å", "Zn": "2 Cu at 2.50 Å, 2 Pd at 2.70 Å and 6 Zr (2 at 3.00 and 4 at 3.05 Å)"}, "shortest_distances_of_other_pairs_Å": {"Zn–Zn": 3.13, "Pd–Pd": 3.46, "Cu–Cu": 3.46}, "lowest_mixture_of_other_formulas": [{"formula": "ZrPdZn", "space_group": "P-62m", "share_of_atoms": 0.556, "formation_energy_eV_per_atom": -0.6, "structure_is_from": "our own calculations"}, {"formula": "Zr3Cu2Zn4", "space_group": "P-6", "share_of_atoms": 0.333, "formation_energy_eV_per_atom": -0.321, "structure_is_from": "our own calculations"}, {"formula": "ZrPd", "space_group": "Cmcm", "share_of_atoms": 0.056, "formation_energy_eV_per_atom": -0.68, "structure_is_from": "the Materials Project"}, {"formula": "ZrPdCu4", "space_group": "F-43m", "share_of_atoms": 0.056, "formation_energy_eV_per_atom": -0.342, "structure_is_from": "OQMD"}], "energy_above_that_mixture_meV_per_atom": 1}, "structure": {"cell": {"a": 7.114, "c": 3.464}, "sites": [["Zr", "3f", 0.402, 0, 0], ["Pd", "2d", "1/3", "2/3", 0.5], ["Cu", "1a", 0, 0, 0], ["Zn", "3g", 0.7461, 0, 0.5]], "relaxed_in": "r²SCAN", "before_relaxation": {"source": "a calculated one from the Alexandria database", "space_group": "P-62m", "cell": {"a": 7.188, "c": 3.49}, "sites": [["Zr", "3f", 0.4008, 0, 0], ["Pd", "2d", "1/3", "2/3", 0.5], ["Cu", "1a", 0, 0, 0], ["Zn", "3g", 0.743, 0, 0.5]]}}, "notes_on_the_results": {"notes": ["The formation energy is relative to ω-Zr (lower in r²SCAN than its usual form), fcc Pd (ferromagnetic in r²SCAN, unlike the real metal; the moments lower that metal by about 10 meV per Pd atom), fcc Cu and hcp Zn.", "The relaxed crystal is itself among the listed phases, one from Alexandria.", "No lower state came from starting with parallel or opposed spins."]}, "run_times": {"relaxation_and_ground_state": ["The learned potential PET-MAD, first guess at the structure, which DFT may not use (9 atoms): 18 s on 4 vCPUs (AMD EPYC).", "r²SCAN single point, 9 runs: from 9 s (9 atoms, 250 k-points, light settings) to 33 s (18 atoms, 5×5×5 k-mesh, spin-polarised, light settings) on 4 vCPUs (AMD EPYC), summing to 2.8 min.", "r²SCAN single point, 3 runs (18 atoms, 180 k-points, spin-polarised, light settings): 26 to 28 s each on 16 vCPUs (AMD EPYC), summing to 81 s.", "r²SCAN relaxation (9 atoms, 297 k-points, 5 steps): 26 s on 4 vCPUs (AMD EPYC).", "r²SCAN relaxation (9 atoms, 686 k-points, 5 steps): 18 s on 16 vCPUs (AMD EPYC).", "r²SCAN single point with band energies (9 atoms, 396 k-points, bands at 140 k-points): 14 s on 16 vCPUs (AMD EPYC).", "Together these used 44 vCPU-minutes."]}}